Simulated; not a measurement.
{"formula": "C4H8BrNO2", "space_group": "P2_12_12_1", "property": "effective masses", "method": {"name": "r²SCAN+rVV10 without spin–orbit coupling or phonons, as the bare bands' conductivity masses, averaged over each edge's carriers at 300 K", "program": "The DFT code and BoltzTraP2 26.3.1"}, "notes": ["A carrier's mass is the harmonic mean over directions.", "The distance to the next band is the least at one k-point, among the states within 0.1 eV of the edge.", "Coordinates of k are in the reciprocal axes of the conventional cell.", "The remaining notes are on the crystal's structure and ground state.", "In a crystal of molecules, the gap in r²SCAN+rVV10 was typically 35 to 45% narrower than by G₀W₀ in our tests."], "values": {"electron_mass_mₑ": 4.9, "electron_masses_by_direction_mₑ": {"along b": 2.2, "along a": 10, "along c": 15}, "electron_density_of_states_mass_mₑ": 6.8, "effective_density_of_conduction_states_at_300_K_per_cm3": 4.4e+20, "conduction_bottom_at": "near k = (0.43, 0, 0)", "distance_to_the_next_conduction_band_eV": 0.0, "hole_mass_mₑ": 10, "hole_masses_by_direction_mₑ": {"along c": 7.9, "along a": 8.7, "along b": 19}, "hole_density_of_states_mass_mₑ": 9.7, "effective_density_of_valence_states_at_300_K_per_cm3": 7.6e+20, "valence_top_at": "near k = (0.43, 0, 0)", "distance_to_the_next_valence_band_eV": 0.0}, "structure": {"cell": {"a": 6.098, "b": 9.309, "c": 10.942}, "sites": [["C", "4a", 0.0913, 0.1541, 0.3819], ["C", "4a", 0.142, 0.8703, 0.7285], ["C", "4a", 0.1841, 0.2339, 0.2721], ["C", "4a", 0.2345, 0.016, 0.7637], ["H", "4a", -0.0127, 0.8558, 0.7773], ["H", "4a", 0.046, 0.4165, 0.9282], ["H", "4a", 0.0825, 0.6723, 0.1028], ["H", "4a", 0.0572, 0.2466, 0.2026], ["H", "4a", 0.0802, 0.7566, 0.5682], ["H", "4a", 0.1839, 0.1735, 0.4657], ["H", "4a", 0.2284, 0.9055, 0.5479], ["H", "4a", 0.2487, 0.3389, 0.2963], ["O", "4a", 0.1164, 0.0012, 0.3518], ["O", "4a", 0.1852, 0.1313, 0.7215], ["N", "4a", 0.0971, 0.8633, 0.596], ["Br", "4a", 0.0984, 0.5328, 0.4885]], "relaxed_in": "r²SCAN+rVV10", "starting_structure": "a measured one from the Crystallography Open Database"}, "ground_state": {"method": "r²SCAN+rVV10", "program": "dft", "energy_above_hull_meV_per_atom": 165, "magnetic_order": "none"}, "notes_on_the_results": {"on_the_method": {"known_error": "We have no test on crystals of molecules or on bands as narrow as its electrons' and holes', whose masses depend strongly on the functional, and whose real carriers often hop as small polarons."}}, "run_times": {"this_property": ["r²SCAN+rVV10 single point with band energies, 6 runs (64 atoms, 16 k-points): from 15 s (bands at 2 k-points) to 4.2 min (bands at 320 k-points) on 16 vCPUs, summing to 11 min.", "BoltzTraP2, band interpolation and Boltzmann transport (64 atoms, 16 bands, 273 irreducible k-points): 4 s on 4 vCPUs (AMD EPYC).", "Together these used 2.9 vCPU-hours."]}}